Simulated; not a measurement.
{"formula": "Ba2AgHfSe5", "space_group": "Cmc2_1", "property": "relaxed structure and formation energy", "method": {"name": "r²SCAN+rVV10", "program": "dft"}, "notes": ["The values with spin–orbit coupling rest on a further run, with no atom moved. All the others leave it out.", "The hull is built from a list of measured and predicted phases of these elements, in the same method. Most of those were relaxed by a learned potential and then loosely by DFT, which in a few left the potential's cell as it was.", "In our tests the cohesive energies of 22 transition metals missed by 0.4 eV per atom on average, and a compound carries its elements' errors in proportion.", "The states at the Fermi level are averaged over about 0.1 eV.", "A label such as Ba1 counts that element's sites, in the structure's order.", "Our list of phases has no other structure of this formula, so none was compared."], "values": {"formation_energy_eV_per_atom": -1.563, "energy_above_hull_meV_per_atom": 84, "cohesive_energy_eV_per_atom": 4.65, "band_gap_eV": 0.0, "states_at_fermi_level_per_eV_per_atom": 0.36, "unenhanced_sommerfeld_coefficient_mJ_per_K2_per_mol_of_atoms": 0.86, "density_g_per_cm3": 6.34, "volume_Å3_per_atom": 27.8, "magnetic_order": "none", "formation_energy_with_spin_orbit_eV_per_atom": -1.562, "band_gap_with_spin_orbit_eV": 0.0, "states_at_fermi_level_with_spin_orbit_per_eV_per_atom": 0.36, "dimensions_of_bonding": 3, "is_polar": true, "nearest_neighbours_Å": {"Ag–Se": 2.5, "Hf–Se": 2.6, "Ba–Se": 3.17}, "neighbours": {"Ag": "4 Se (1 at 2.50, 2 at 2.52 and 1 at 3.04 Å) [AgSe₄, with angles of 91, 94, 108 and 126°]", "Ba1": "8 Se at 3.17 to 3.69 Å", "Ba2": "8 Se at 3.19 to 3.85 Å", "Hf": "6 Se at 2.60 to 2.77 Å [HfSe₆ octahedron, angles 83 to 98°]", "Se1": "1 Ag at 2.50 Å and 4 Ba (2 at 3.17 and 2 at 3.19 Å)", "Se2": "1 Hf at 2.60 Å and 4 Ba (2 at 3.26 and 2 at 3.27 Å)", "Se3": "2 Hf at 2.74 Å (96° apart), 1 Ag at 3.04 Å and 3 Ba (1 at 3.35 and 2 at 3.46 Å)", "Se4": "2 Hf at 2.71 Å (98° apart) and 3 Ba (1 at 3.30 and 2 at 3.34 Å)", "Se5": "2 Ag at 2.52 Å, 1 Hf at 2.77 Å and 2 Ba at 3.69 and 3.85 Å"}, "shortest_distances_of_other_pairs_Å": {"Ag–Hf": 3.83}, "lowest_mixture_of_other_formulas": [{"formula": "BaHfSe3", "space_group": "Pnma", "share_of_atoms": 0.451, "formation_energy_eV_per_atom": -1.942, "structure_is_from": "our own calculations"}, {"formula": "Ba2Ag8Se7", "space_group": "Pmn2_1", "share_of_atoms": 0.236, "formation_energy_eV_per_atom": -0.668, "structure_is_by_analogy": true}, {"formula": "Ba4HfSe6", "space_group": "R-3c", "share_of_atoms": 0.229, "formation_energy_eV_per_atom": -2.208, "structure_is_from": "our own calculations"}, {"formula": "BaSe3", "space_group": "P-42_1m", "share_of_atoms": 0.083, "formation_energy_eV_per_atom": -1.266, "structure_is_from": "the Materials Project"}], "energy_above_that_mixture_meV_per_atom": 84}, "structure": {"cell": {"a": 4.085, "b": 18.728, "c": 13.081}, "sites": [["Ag", "4a", 0, 0.0419, 0], ["Ba", "4a", 0, 0.3717, 0.1243], ["Ba", "4a", 0, 0.3826, 0.7453], ["Hf", "4a", 0, 0.2929, 0.4264], ["Se", "4a", 0, 0.0047, 0.6791], ["Se", "4a", 0, 0.1539, 0.4325], ["Se", "4a", 0, 0.1977, 0.0654], ["Se", "4a", 0, 0.2091, 0.7897], ["Se", "4a", 0, 0.4384, 0.3901]], "relaxed_in": "r²SCAN+rVV10", "before_relaxation": {"source": "a calculated one from the Alexandria database", "space_group": "Cmc2_1", "cell": {"a": 4.114, "b": 19.618, "c": 13.102}, "sites": [["Ag", "4a", 0, 0.0482, 0], ["Ba", "4a", 0, 0.375, 0.1289], ["Ba", "4a", 0, 0.3803, 0.7382], ["Hf", "4a", 0, 0.284, 0.4284], ["Se", "4a", 0, 0.0013, 0.6772], ["Se", "4a", 0, 0.1506, 0.4312], ["Se", "4a", 0, 0.2061, 0.067], ["Se", "4a", 0, 0.213, 0.7901], ["Se", "4a", 0, 0.4214, 0.3923]]}}, "notes_on_the_results": {"notes": ["DFT reaches this structure both by itself and after a learned potential has taken the relaxation's first steps. No distortion of lower symmetry was looked for, except any that an order of spins or orbitals brings, so the crystal may be unstable against one.", "Through its 4 Se, Ag shares edges with 2 Ba and 2 Hf, and corners with 2 Ag (Ag–Se–Ag 108°) and 7 Ba. Through its 8 Se, Ba1 shares faces with 3 Ba and 1 Hf, edges with 3 Ba and 2 Hf, and corners with 5 Ag, 4 Ba and 2 Hf. Through its 8 Se, Ba2 shares faces with 3 Ba, edges with 2 Ag, 3 Ba and 3 Hf, and corners with 2 Ag, 4 Ba and 3 Hf. Through its 6 Se, Hf shares a face with 1 Ba, edges with 2 Ag, 5 Ba and 2 Hf, and corners with 5 Ba.", "The formation energy is relative to fcc Ag, bcc Ba, hcp Hf and trigonal Se.", "No lower state came from starting with parallel or opposed spins."], "on_the_method": {"known_error": "On compounds with a large volume per atom in our tests, it missed measured formation enthalpies by 0.06 eV per atom and volumes by 1.7% on average. Its competing phases and elements may have used any of our builds. Put on one zero, their energies agreed within 0.13 meV per atom in nine of ten, but about one magnetic run in fifty ended in another state."}}, "run_times": {"relaxation_and_ground_state": ["The learned potential PET-MAD, first guess at the structure, which DFT may not use (18 atoms): 12 s on 4 vCPUs (Intel Xeon).", "r²SCAN+rVV10 single point, 2 runs (18 atoms, 20 k-points, spin-polarised): 44 to 46 s each on 4 vCPUs (AMD EPYC).", "r²SCAN+rVV10 single point, 9 runs: from 15 s (18 atoms, 80 k-points, light settings) to 77 s (36 atoms, 40 k-points, spin-polarised, light settings) on 16 vCPUs (AMD EPYC), summing to 6.0 min.", "r²SCAN+rVV10 relaxation, 2 runs (18 atoms): 27 s (40 k-points, 6 steps) and 43 s (80 k-points, 8 steps) on 16 vCPUs (AMD EPYC).", "r²SCAN+rVV10 single point with band energies (18 atoms, 120 k-points, bands at 122 k-points): 62 s on 16 vCPUs (AMD EPYC).", "r²SCAN+rVV10 single point with density of states (18 atoms, 81 k-points, 648-point k-mesh for the density of states): 57 s on 16 vCPUs (AMD EPYC).", "r²SCAN+rVV10+SOC single point with density of states (18 atoms, 81 k-points, 648-point k-mesh for the density of states): 2.9 min on 16 vCPUs (Intel Xeon).", "Together these used 3.3 vCPU-hours."]}}